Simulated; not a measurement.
{"formula": "C18H22CuN4O8", "space_group": "P-1", "property": "orbital make-up of the electronic states", "method": {"name": "r²SCAN+rVV10, with Löwdin's projections of the states", "program": "our DFT code", "known_error": "In our tests on 61 crystals, our DFT code and VASP agreed within 0.05 eV on a centre and 1 point on a share nine times in ten, but another choice of orbitals often changes a share by 10 to 60% of itself, and typically moves a centre by 0.1 eV, or by 0.3 for an early metal's d and 0.7 for a metal's p."}, "notes": ["Our DFT code projects the states on free atoms' orbitals, made orthogonal by Löwdin's method, and our own script averages over energy, so counts and shares are approximate.", "A shell's centre is the mean energy of the middle 80% of its filled states, over all its element's atoms, and its marks are the means around their 10% and 90% points. Its count includes its share of the bonds, so a formally empty shell has one too.", "What a shell has below the lowest energy that is counted, as in the 2s bands of N, O and F, is left out, so its count can be short.", "Energies are from the valence-band top, and states are counted down to −12 eV. A shell may have gaps between its marks, so its centre is a mean and needn't be a level. Weight in a distant band can pull a mark far out, and the centre too.", "The shares of the highest filled and the lowest empty state are means over any states that are degenerate with them. Those within 0.3 eV can differ, since a flatter band nearby can outweigh that state.", "The rest of the states lies in shells that aren't named, such as most elements' outer s, or in no orbital, as between the atoms. Most metals' empty p shells aren't projected on, so their neighbours' counts and shares take in part of that weight.", "The remaining notes are on the crystal's structure and ground state.", "r²SCAN binds monovalent Cu in oxides too weakly against divalent Cu and the metal, by about 0.1 eV for each Cu atom in our test against measurement. So it makes Cu₂O unstable against CuO and Cu, though the real one is stable.", "Without a U, the gap in r²SCAN+rVV10 of a compound with moments on an open d shell can be several times too narrow.", "r²SCAN+rVV10 can choose the wrong magnetic order, or give one to a crystal that really has none."], "caution": "The crystal's structure or ground state is in some doubt; see the notes after the results.", "values": {"filled_shells": {"N 2p": {"electrons_per_atom": 3.3, "centre_eV": -6.21, "lower_mark_eV": -9.5, "upper_mark_eV": -2.5}, "H 1s": {"electrons_per_atom": 0.6, "centre_eV": -5.86, "lower_mark_eV": -9.7, "upper_mark_eV": -3.9}, "Cu 3d": {"electrons_per_atom": 9.3, "centre_eV": -2.25, "lower_mark_eV": -4.5, "upper_mark_eV": -0.9}, "C 2p": {"electrons_per_atom": 2.5, "centre_eV": -5.61, "lower_mark_eV": -9.3, "upper_mark_eV": -2.2}, "O 2p": {"electrons_per_atom": 4.7, "centre_eV": -3.32, "lower_mark_eV": -7.2, "upper_mark_eV": -1.0}}, "shares_within_0.3_eV_of_the_valence_band_top_percent": {"O 2p": 40, "Cu 3d": 31, "N 2p": 16, "C 2p": 4, "H 1s": 1, "the rest": 8}, "shares_within_0.3_eV_of_the_conduction_band_bottom_percent": {"Cu 3d": 58, "O 2p": 20, "N 2p": 11, "C 2p": 3, "H 1s": 1, "the rest": 8}, "shares_of_the_highest_filled_state_percent": {"O 2p": 40, "Cu 3d": 30, "N 2p": 17, "C 2p": 4, "H 1s": 1, "the rest": 8}, "shares_of_the_lowest_empty_state_percent": {"Cu 3d": 58, "O 2p": 20, "N 2p": 10, "C 2p": 3, "H 1s": 1, "the rest": 8}, "other_spins_edge_below_the_valence_band_top_eV": 0.66, "other_spins_edge_above_the_conduction_band_bottom_eV": 0.34, "top_and_bottom_have_opposite_spins": true}, "structure": {"cell": {"a": 5.208, "b": 7.969, "c": 12.094, "alpha": 104.89, "beta": 93.92, "gamma": 108.74}, "sites": [["N", "2i", 0.0527, 0.8406, 0.0901], ["N", "2i", 0.4822, 0.7216, 0.5685], ["H", "2i", 0.1166, 0.1414, 0.3411], ["H", "2i", 0.1989, 0.1147, 0.7898], ["H", "2i", 0.2052, 0.5039, 0.2384], ["H", "2i", 0.2182, 0.3859, 0.3842], ["H", "2i", 0.2253, 0.8724, 0.5493], ["H", "2i", 0.3145, 0.6032, 0.5637], ["H", "2i", 0.352, 0.895, 0.6957], ["H", "2i", 0.3497, 0.2691, 0.2659], ["H", "2i", 0.4146, 0.5561, 0.0655], ["H", "2i", 0.4268, -0.0098, 0.3886], ["H", "2i", 0.4561, 0.2838, 0.5132], ["Cu", "1a", 0, 0, 0], ["C", "2i", 0.0104, 0.3082, 0.7613], ["C", "2i", 0.0618, 0.1883, 0.8181], ["C", "2i", 0.1413, 0.3352, 0.6566], ["C", "2i", 0.1644, 0.5992, 0.1966], ["C", "2i", 0.2219, 0.7514, 0.0493], ["C", "2i", 0.2818, 0.6291, 0.1006], ["C", "2i", 0.2853, 0.2695, 0.3499], ["C", "2i", 0.3303, 0.7921, 0.9432], ["C", "2i", 0.402, 0.8861, 0.6087], ["O", "2i", 0.0736, 0.4376, 0.6059], ["O", "2i", 0.2286, 0.8947, 0.9014], ["O", "2i", 0.3045, 0.2506, 0.6278], ["O", "2i", 0.5039, 0.729, 0.9038]], "relaxed_in": "r²SCAN+rVV10", "starting_structure": "a measured one from the Crystallography Open Database"}, "ground_state": {"method": "r²SCAN+rVV10", "program": "our DFT code", "energy_above_hull_meV_per_atom": 170, "magnetic_order": "ferromagnetic", "kind_of_order_is_decided_in_this_method": false}, "notes_on_the_results": {"notes": ["The remaining notes are on the crystal's structure and ground state.", "Its volume ends 7% smaller than in the measured structure from which it began. The calculation leaves out thermal and zero-point expansion.", "The magnetic order is undecided, since the lowest states are too close to rank with confidence.", "The gap depends on the order: in r²SCAN+rVV10 and on the same k-points, another state, with opposed spins and no net moment, has a gap that is 0.08 eV wider."]}, "run_times": {"this_property": ["Our DFT code, r²SCAN+rVV10 single point with density of states (53 atoms, 60 k-points, 480-point k-mesh for the density of states, spin-polarised): 5.2 min on 16 vCPUs (AMD EPYC)."]}}